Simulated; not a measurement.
{"formula": "SnSe", "space_group": "Cmcm", "property": "one free layer's structure and bands, and the energy to peel it off the crystal", "method": {"name": "r²SCAN+rVV10, with HSE06 for the gap that is marked so", "program": "dft", "known_error": "In our tests its exfoliation energies lay within the wide scatter of measurements for three crystals and 35% under the one measurement for a fourth, the gaps of 11 monolayers were on average a fifth narrower than tunnelling spectra give on a substrate (which itself narrows them), and the ionisation energies of three dichalcogenides were within 0.15 eV of the usual values on a substrate, so that with the narrow gaps their affinities came out 0.4 to 0.6 eV too large, while wide-gap BN's ionisation energy was 1.5 eV too small. Those tests were all without HSE06."}, "notes": ["The layer's other figures leave out spin–orbit coupling.", "The layer was relaxed with about 14 Å of vacuum between its images, keeping its symmetry, and wasn't tested for distortions or unstable vibrations. Its cell is converged to about 0.3% by its stress, with any steps made between relaxations in fixed cells.", "The space group and the ground state are the bulk crystal's, as are the sizes of the errors in the later notes, though their warnings about the method hold for the layer too.", "The remaining notes are on the crystal's structure and ground state.", "A real form can lie above another if it is made at high pressure or temperature. DFT can also misrank two forms, as r²SCAN puts rutile above anatase, and hcp Co above bcc."], "caution": "Some of these results are doubtful; see the notes after them.", "values": {"exfoliation_energy_meV_per_Å2": 31.2, "exfoliation_energy_meV_per_atom": 140, "layer_band_gap_eV": 1.21, "layer_gap_is_direct": true, "layer_valence_top_at": "a point 0.8 of the way from Γ to X", "layer_conduction_bottom_at": "a point 0.8 of the way from Γ to X", "layer_band_gap_hse06_eV": 1.43, "layer_band_gap_with_spin_orbit_eV": 1.16, "layer_ionisation_energy_eV": 4.48, "layer_electron_affinity_eV": 3.26, "layer_magnetic_order": "none", "layer_thickness_between_outermost_nuclei_Å": 2.85, "layer_strain_when_freed_percent": {"least": 0.3, "greatest": 0.9}, "layer_spacing_in_the_crystal_Å": 5.89, "shortest_contact_between_layers_Å": 3.63}, "structure": {"free_layer": {"layer_group_in_its_standard_setting": "p4/nmm", "cell": {"a": 4.261, "b": 4.261, "gamma": 90.0}, "columns": ["element", "x", "y", "height_Å"], "atoms": [["Sn", 0.0, 0.0, -1.427], ["Sn", 0.5, 0.5, 1.427], ["Se", 0.5, 0.5, -1.248], ["Se", 0.0, 0.0, 1.248]], "relaxed_in": "r²SCAN+rVV10"}, "bulk_crystal": {"cell": {"a": 4.249, "b": 11.787, "c": 4.224}, "sites": [["Sn", "4c", 0, 0.1252, 0.25], ["Se", "4c", 0, 0.3547, 0.25]], "relaxed_in": "r²SCAN+rVV10", "starting_structure": "a measured one from the Crystallography Open Database"}}, "ground_state": {"method": "r²SCAN+rVV10", "program": "dft", "energy_above_hull_meV_per_atom": 20, "magnetic_order": "none"}, "notes_on_the_results": {"notes": ["Where the edges lie is less sure than the gap, since other valleys may come close.", "In HSE06, by the DFT code, at the same positions and without spin–orbit coupling, the layer's gap is 1.43 eV, direct or nearly so. The crystal's gap in HSE06 is 0.48 eV.", "In the DFT code's r²SCAN+rVV10, the layer's gap is 1.16 eV with spin–orbit coupling and 1.21 eV without.", "The shortest contact between the crystal's layers is Sn–Sn, which may be partly a chemical bond, unlike those in the van der Waals crystals of our tests.", "The remaining notes are on the crystal's structure and ground state.", "The crystal lies 20 meV per atom above another structure of this formula, one from the Materials Project in space group Pnma.", "In r²SCAN+rVV10, a gap as narrow as this crystal's is often half the real one, or less."]}, "run_times": {"this_property": ["r²SCAN+rVV10 single point, 6 runs (4 atoms): from 5 s (32 k-points, cell with vacuum) to 26 s (448 k-points) on 4 vCPUs, summing to 95 s.", "r²SCAN+rVV10 relaxation in a fixed cell, 3 runs (4 atoms, 64 k-points, cell with vacuum, 4 steps): 15 to 65 s each on 4 vCPUs, summing to 1.7 min.", "r²SCAN+rVV10 single point with band energies, 12 runs (4 atoms, cell with vacuum): from 7 s (36 k-points, bands at 18 k-points) to 17 s (32 k-points, bands at 60 k-points) on 4 vCPUs (AMD EPYC), summing to 2.1 min.", "HSE06 single point with band energies, 4 runs (4 atoms): from 36 s (50 k-points, bands at 3 k-points) to 87 s (189 k-points, bands at 8 k-points) on 16 vCPUs (AMD EPYC), summing to 3.7 min.", "r²SCAN+rVV10+SOC single point with band energies (4 atoms, 32 k-points, bands at 12 k-points, cell with vacuum): 32 s on 4 vCPUs (AMD EPYC).", "Together these used 82 vCPU-minutes."]}}